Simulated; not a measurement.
{"formula": "Na3LiPu2O6", "space_group": "C2/m", "property": "relaxed structure and formation energy", "method": {"name": "r²SCAN+U (U = 1 eV on Pu)", "program": "dft", "known_error": "On 18 oxides and halides of Np and Pu in our tests, each left out of the fit of its elements' energies, it missed measured formation enthalpies by 0.04 eV per atom on average, but, partly against estimated enthalpies, it put some halides 0.05 to 0.27 too low."}, "notes": ["A learned potential took the relaxation's first steps, and DFT finished it. No distortion of lower symmetry was looked for, except any that an order of spins or orbitals brings, so the crystal may be unstable against one.", "The values with spin–orbit coupling rest on a further run, with no atom moved and the spins started along c. All the others leave it out.", "The hull is built from a list of measured and predicted phases of these elements, in the same method. Most of those were relaxed by a learned potential and then loosely by DFT, which in a few left the potential's cell as it was.", "The energies of the metals with a U, and of O₂, F₂ and Cl₂, each have a shift that is fitted to measured formation enthalpies.", "The density takes Pu's mass number as 244.", "A label such as Na1 counts that element's sites, in the structure's order.", "The formation energy is relative to bcc Na, bcc Li, Pu's fitted energy and O₂'s fitted energy.", "Our list of phases has no other structure of this formula, so none was compared.", "The moments on plutonium are the spins alone, without the orbital moment, which opposes the spin and is usually as large or larger. The real moments on plutonium, and their order, may be quite different, or they may vanish.", "Plutonium has no stable isotope, so this crystal is radioactive.", "Its gap is called direct or indirect in the zone of the magnetic cell, which is twice as large as the crystal's primitive cell and folds its bands.", "The formation energy isn't corrected for spin–orbit coupling.", "In our tests on NpO₂ and PuO₂, the gap in r²SCAN+U was 0.9 to 1.4 eV too narrow (against the measured gaps in McCleskey et al., J. Appl. Phys. 113, 013515, 2013).", "With spin–orbit coupling a gap in r²SCAN+U is usually too narrow, so it needn't be nearer the real one than the gap without.", "r²SCAN+U can choose the wrong magnetic order, or give one to a crystal that really has none."], "caution": "Some of these results are doubtful; see the notes after them.", "values": {"formation_energy_eV_per_atom": -2.642, "energy_above_hull_meV_per_atom": 39, "band_gap_eV": 1.78, "gap_is_direct": true, "least_direct_gap_eV": 1.78, "density_g_per_cm3": 6.76, "volume_Å3_per_atom": 13.52, "magnetic_order": "antiferromagnetic", "kind_of_order_is_decided_in_this_method": true, "net_moment_μB_per_formula_unit": 0.0, "band_gap_with_spin_orbit_eV": 1.57, "dimensions_of_bonding": 3, "is_polar": false, "nearest_neighbours_Å": {"Pu–O": 2.23, "Li–O": 2.37, "Na–O": 2.41}, "neighbours": {"Na1": "6 O (2 at 2.41 and 4 at 2.53 Å) [NaO₆ octahedron, angles 84 to 96°]", "Na2": "6 O (2 at 2.44, 2 at 2.49 and 2 at 2.55 Å) [NaO₆ octahedron, angles 82 to 101°]", "Li": "6 O (4 at 2.37 and 2 at 2.38 Å) [LiO₆ octahedron, angles 83 to 97°]", "Pu": "6 O (2 at 2.23 and 4 at 2.25 Å) [PuO₆ octahedron, angles 82 to 95°]", "O1": "2 Pu at 2.25 Å, 1 Li at 2.38 Å and 3 Na (1 at 2.41 and 2 at 2.44 Å)", "O2": "2 Pu at 2.23 and 2.25 Å, 1 Li at 2.37 Å and 3 Na (1 at 2.49, 1 at 2.53 and 1 at 2.55 Å)"}, "shortest_distances_of_other_pairs_Å": {"Na–Na": 3.12, "Na–Li": 3.29, "Li–Pu": 3.35, "Na–Pu": 3.36, "Pu–Pu": 3.38}, "lowest_mixture_of_other_formulas": [{"formula": "Na2PuO3", "space_group": "C2/c", "share_of_atoms": 0.75, "formation_energy_eV_per_atom": -2.634, "structure_is_by_analogy": true}, {"formula": "Li2O", "space_group": "Fm-3m", "share_of_atoms": 0.125, "formation_energy_eV_per_atom": -2.031, "structure_is_from": "the Materials Project"}, {"formula": "PuO2", "space_group": "Fm-3m", "share_of_atoms": 0.125, "formation_energy_eV_per_atom": -3.613, "structure_is_from": "the Materials Project"}], "energy_above_that_mixture_meV_per_atom": 39}, "structure": {"cell": {"a": 5.888, "b": 10.104, "c": 5.794, "beta": 109.75}, "sites": [["Na", "2a", 0, 0, 0], ["Na", "4g", 0, 0.3455, 0], ["Li", "2d", 0, 0.5, 0.5], ["Pu", "4h", 0, 0.168, 0.5], ["O", "4i", 0.222, 0, 0.7183], ["O", "8j", 0.248, 0.3247, 0.717]], "relaxed_in": "r²SCAN+U (U = 1 eV on Pu)", "before_relaxation": {"source": "a calculated one from the Alexandria database", "space_group": "C2/m", "cell": {"a": 5.852, "b": 10.131, "c": 5.854, "beta": 109.34}, "sites": [["Na", "2a", 0, 0, 0], ["Na", "4g", 0, 0.3442, 0], ["Li", "2d", 0, 0.5, 0.5], ["Pu", "4h", 0, 0.1671, 0.5], ["O", "4i", 0.2211, 0, 0.7156], ["O", "8j", 0.2471, 0.3243, 0.7134]]}}, "notes_on_the_results": {"notes": ["Through its 6 O, each Na shares edges with 6 Na, 2 Li and 4 Pu, and corners with 2 Li and 4 Pu. Through its 6 O, Li shares edges with 6 Na and 6 Pu, and corners with 6 Na. Through its 6 O, Pu shares edges with 6 Na, 3 Li and 3 Pu, and corners with 6 Na.", "An order of the f orbitals strains the crystal by up to 0.7% and shifts atoms by up to 0.01 Å, which is averaged out in the structure that is given.", "Occupations of the f shells' natural orbitals, out of 1 for each spin, with U = 1 eV on Pu: Pu, majority 0.99 × 2, 0.98 × 2, 0.18, 0.15 × 2 and minority 0.13, 0.11, 0.10, 0.05, 0.04 × 2, 0.00. These 5f orbitals are found without spin–orbit coupling, which would mix them, so the real states are combinations of them.", "The electrons with a U may settle in several states, and this is the lowest that a search found in this cell. The orbitals with a U have less symmetry than the starting structure, and the atoms were free to follow."]}, "run_times": {"relaxation_and_ground_state": ["The learned potential PET-OMat, first guess at the structure, which DFT may not use (12 atoms): 8 s on 4 vCPUs (AMD EPYC).", "r²SCAN+U single point, 13 runs (spin-polarised): from 34 s (12 atoms, 48 k-points, light settings) to 7.5 min (24 atoms, 18 k-points, light settings) on 4 vCPUs (Intel Xeon), summing to 22 min.", "r²SCAN+U single point, 14 runs (24 atoms, spin-polarised, light settings): from 6 s to 59 s (both of those: 24 k-points) on 16 vCPUs, summing to 6.4 min.", "r²SCAN+U single point (24 atoms, 168 k-points, spin-polarised): 7.5 min on 32 vCPUs (Intel Xeon).", "r²SCAN+U search for the lowest filling of the orbitals, 3 runs (spin-polarised, light settings): from 2.6 min (12 atoms, 3×3×3 k-mesh) to 3.7 min (24 atoms, 12 k-points) on 4 vCPUs (Intel Xeon), summing to 9.4 min.", "r²SCAN+U relaxation, 6 runs (spin-polarised): from 62 s (12 atoms, 4×4×4 k-mesh, 4 steps) to 6.8 min (24 atoms, 32 k-points, 8 steps) on 16 vCPUs (Intel Xeon), summing to 19 min.", "r²SCAN+U single point with band energies, 3 runs (24 atoms, spin-polarised): from 39 s (18 k-points, bands at 14 k-points) to 2.5 min (168 k-points, bands at 31 k-points) on 16 vCPUs (Intel Xeon), summing to 5.0 min.", "r²SCAN+U+SOC single point with band energies, 2 runs (24 atoms, 18 k-points): 7.8 min (bands at 14 k-points) and 14 min (with a search for the band edges over many further k-points) on 16 vCPUs.", "Together these used 20 vCPU-hours."]}}